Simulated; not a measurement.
{"formula": "TiS2I2", "space_group": "C2/m", "property": "refractive index and optical absorption", "method": {"name": "r²SCAN+rVV10 by independent particles, moved to HSE06's gap, without excitons, local fields, phonons or spin–orbit coupling", "program": "dft", "known_error": "In our tests on 54 crystals with direct gaps over 1.2 eV, it missed the refractive index measured below the gap by 3% on average, while Abbe numbers were about a quarter too high, and absorption near the edge was often only half the measured."}, "notes": ["Local fields would lower the index and the absorption most for light polarised perpendicular to its layers. In our tests on four layered semiconductors, that index less the one within the layers was 0.2 to 0.6 too high, so a large birefringence may be half the real one, and a small one many times too small or of the wrong sign. If p, d or f levels of I form a band edge, spin–orbit coupling mixes them, which can brighten a weak or forbidden transition, though not one that parity forbids, and can shrink the spread between polarisations.", "The onsets share the error of HSE06's gap. We have no test on such crystals, and in our tests on other compounds of early transition metals HSE06 was usually wider than the measured gap, mostly an edge of absorption, by 0.4 to 1.0 eV.", "Coordinates of k are in the reciprocal axes of the conventional cell.", "The remaining notes are on the crystal's structure and ground state.", "With spin–orbit coupling a gap in r²SCAN+rVV10 is usually too narrow, so it needn't be nearer the real one than the gap without."], "caution": "Some of these results are doubtful; see the notes after them.", "values": {"refractive_index_at_long_wavelengths": 2.65, "electronic_permittivity": 7.04, "refractive_index_at_589_nm": 2.76, "refractive_index_at_589_nm_by_polarisation": {"at 44° from c": 2.6, "along b": 2.75, "at 24° from a": 2.97}, "birefringence_at_long_wavelengths": 0.226, "birefringence_at_589_nm": 0.366, "abbe_number": null, "onset_of_direct_absorption_at_1_per_μm_eV": 1.72, "onset_above_band_gap_eV": 0.11, "onset_of_direct_absorption_at_10_per_μm_eV": 1.79, "direct_absorption_at_589_nm_per_μm": 9.2, "efficiency_of_an_ideal_solar_cell_0.5_μm_thick_by_direct_absorption_percent": 26.3}, "structure": {"cell": {"a": 7.108, "b": 11.816, "c": 7.342, "beta": 110.61}, "sites": [["Ti", "4g", 0, 0.1328, 0], ["S", "4i", 0.1159, 0, 0.2809], ["S", "4i", 0.2832, 0, 0.1065], ["I", "8j", 0.2564, 0.2991, 0.2394]], "relaxed_in": "r²SCAN+rVV10", "starting_structure": "a calculated one, made by putting other elements into a structure from the Materials Project or the Crystallography Open Database and relaxing it with the learned potential PET-OMat"}, "ground_state": {"method": "r²SCAN+rVV10", "program": "dft", "energy_above_hull_meV_per_atom": 34, "magnetic_order": "none"}, "notes_on_the_results": {"notes": ["Every transition is moved up by 0.71 eV, which makes the least direct gap 1.71 eV, as in HSE06. The band gap in HSE06 is 1.60 eV, and without phonons nothing is absorbed between the two.", "The transition across r²SCAN+rVV10's least direct gap, at a point near k = (0.16, 0.97, −0.14), is forbidden or nearly so: its Kane energy 2|p|²/m is under 0.01 eV. The first transition at that point whose mean Kane energy is 1 eV or more lies 2.34 eV higher. But absorption is strong just above that gap, so the transition across the least direct gap doesn't describe the edge.", "Some polarisation reaches 1 per μm at 1.71 eV, and at 1.93 eV all of them do, a spread of 0.22 eV. The first polarisation lies at 31° from a and the last at 16° from c, 85° apart.", "Up to 9 eV, the mean ε₂, smoothed by 0.1 eV, has peaks of 3.2 at 1.9 eV and 10 at 4.3 eV.", "Light of 589 nm lies above the direct gap, so the index there is the real part of a complex one, which we haven't tested and which can change fast with the wavelength. The mean index doesn't rise from 656 nm to 486, where it is 2.95 and 2.71, so it has no Abbe number.", "Sunlight (AM1.5G) offers 25.3 mA/cm² above the band gap of 1.60 eV, of which a film 500 nm thick on a mirror, with no reflection at its front, absorbs 22.0 by direct transitions. With only the radiative loss of a perfect absorber with that gap, a film's efficiency would be 26.3%.", "Spin–orbit coupling, which is left out, narrows the least direct gap by 0.29 eV, and may move the onsets by as much. The absorption at 589 nm could then be much stronger. A solar cell's efficiency could be far from this one.", "The remaining notes are on the crystal's structure and ground state.", "At its size, the gap in r²SCAN+rVV10 is typically 20 to 40% too narrow, by our tests, and can be under half the real one."]}, "run_times": {"this_property": ["HSE06 single point with band energies (10 atoms, 63 k-points, bands at 9 k-points): 31 s on 16 vCPUs (Intel Xeon).", "r²SCAN+rVV10 single point with independent-particle optics (10 atoms, 5×5×5 k-mesh, 120 bands, k·p interpolation between the k-points): 2.3 min on 4 vCPUs (AMD EPYC).", "r²SCAN+rVV10 single point with independent-particle optics (10 atoms, 5×5×5 k-mesh, 1 k-point for the optics, 27 empty bands): 52 s on 4 vCPUs (Intel Xeon).", "Together these used 21 vCPU-minutes."]}}